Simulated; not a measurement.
{"property": "hyperfine couplings of a paramagnetic defect, as ESR and ENDOR would see them", "host": "zinc-blende InP", "formula": "InP", "defect": "O on a site of P next to S on a site of P", "symbol": "O_P–S_P", "charge": 1, "spin_S": "1/2", "method": "Every coupling is calculated by DFT, and not measured, in the plane-wave PAW program VASP 6.6.1 (a patched build), with the tensors as in Szász, Hornos, Marsman and Gali (Phys. Rev. B 88, 075202). Each is under its method's name: the screened hybrid HSE06; DD-PBE0, an unscreened hybrid with a share of 1/ε∞ = 0.103 of exact exchange (with ε∞ from r²SCAN in our DFT code); the meta-GGA r²SCAN; or the GGA PBEsol. With less exact exchange a trapped carrier tends to spread further. The cell has 216 sites, on r²SCAN's lattice from our DFT code, with one mean-value k-point, a cutoff of 400 eV and the PAW files In, O, P_GW and S_GW. The starting structure and the spin came from an earlier search over sites, shapes and spins, in r²SCAN and HSE06 in our DFT code. HSE06 relaxed it at that spin, aiming at forces under 0.05 eV/Å. Each method was then made self-consistent at that one structure and spin, from HSE06's orbitals. To show the one k-point's error, which is probably smaller in the hybrids, PBEsol was also run on a 2×2×2 Monkhorst–Pack mesh. The contact term includes VASP's perturbative term for the core's polarisation at O, which VASP finds with a GGA's potential in every method. It leaves out the frozen core's polarisation at In, P and S. No quadrupole coupling is given for In, as the field gradient there depends too much on the PAW file or on spin–orbit coupling. The calculation is scalar-relativistic, with no spin–orbit coupling, and so has no g shift and no orbital term. It has no vibrations either. Nuclear spins, moments and abundances are from EasySpin's table, after Stone (IAEA INDC(NDS)-0658 and 0650).", "lab_check": "For nuclei other than transition-metal guests' own, the method passed its check against 73 measured couplings of 45 centres: HSE06's median error in a coupling's size was 7%, with 65 within 30%. DD-PBE0's was 7%, r²SCAN's 10% and PBEsol's 19%. HSE06's median error in 16 measured quadrupole couplings' sizes was 8%, and 58 of 71 centres had the point group of their source's model. Signs weren't checked, and many of the measured values were read from abstracts or from others' tables. Another 8 measured centres have no finished calculation.", "known_error": "In tests in HSE06 on a few centres, the largest coupling of the atom with the most spin changed by up to 7% in a cell twice as large (5 centres, in SiC, AlN, Si₃N₄ and HfO₂), by up to 3% with a higher cutoff and finer grids (9 centres), and by under 1% when relaxed further (10). In the first two of those tests, weaker couplings changed by up to 11% and 6%. All of those were at the Γ point. For five more centres in smaller cells of InGaZnO₄, In₂O₃ and ZnO, three of them at a mean-value point, the higher cutoff and finer grids changed none by over 4%. In narrower gaps the spin reaches further, and the errors are larger: for Se⁺ in Si, in PBEsol, 512 sites on a mesh changed the nearest Si's coupling by about 20%, and a weaker one by over a factor of two. Each PAW file was tested on a few small radicals or free ions, against all-electron X2C in PySCF in the same functional, with the coupling's operator by our own code. Each isotope below has VASP's error in a for the worst test with s-like spin, and for the worst with pure p or d spin, whose a comes from polarisation alone, where there was such a test. Those errors are percentages of the all-electron HSE06 value, and a positive one lies on the side away from zero. With p or d spin, much of r²SCAN's and PBEsol's difference from HSE06 in a is this error in the core's treatment, so b and the atoms' spins compare the functionals more fairly. The field gradients weren't tested in that way. Quadrupole couplings of B, Zn, Ga, Ge and In may be somewhat off. Searching 61 defects again, with three times the random moves, found a lower state at 7 of their 183 stable charges (4%).", "definitions": "Couplings are for H = S·A·I, with the state's whole spin S, and include the sign of the isotope's magnetic moment. The isotropic part a is the contact term. The axial part b is half of the dipolar principal value of largest size, so an axial tensor has a + 2b along its axis and a − b across it. At g = 2, 28.0 MHz splits a line by 1 mT. Vzz is the electric field gradient's principal value of largest size, and η is |Vxx − Vyy|/|Vzz|. In the methods other than HSE06, b and Vzz are from the principal values whose axes lie nearest to HSE06's. An atom's spin is the net spin, in electrons, of all the space that is nearer to it than to any other atom, so a vacancy's is shared among its neighbours. The parts by angular momentum are those within its PAW sphere, which misses much of a diffuse orbital and can take in some of a neighbour's. Places are in Å from the defect's middle. They and the axes are in the Cartesian frame of the primitive cell below. A small v is a vacancy.", "notes": ["In the search this charge was never the lowest, at any Fermi level in the gap, so it would be seen only out of equilibrium, as after light or irradiation."], "structure_in_HSE06": {"in_words": "One S lies on a 4-fold site of P, with 4 In at 2.63 to 2.72 Å. One O lies on a 4-fold site of P, with 4 In at 2.30 to 2.31 Å. Those two atoms are 4.23 Å apart.", "atoms_as_element_x_y_z_spin": ["S -1.49 1.49 0.01 0.03", "O 1.49 -1.49 -0.01 0.10", "In 0.11 -2.80 -1.32 0.07", "In 2.79 -0.11 -1.32 0.07", "In 2.81 -2.81 1.35 0.06", "In 0.18 -0.18 1.36 0.16", "In 0.00 3.04 -1.51 0.00", "In -3.04 0.00 -1.51 0.00", "In -3.04 3.04 1.53 0.01"]}, "spin_on_all_atoms_by_element": {"HSE06": {"In": 0.48, "O": 0.1, "P": 0.39, "S": 0.03}, "DD-PBE0": {"In": 0.46, "O": 0.1, "P": 0.41, "S": 0.03}, "r²SCAN": {"In": 0.45, "O": 0.1, "P": 0.42, "S": 0.03}, "PBEsol": {"In": 0.44, "O": 0.1, "P": 0.43, "S": 0.03}, "PBEsol on the mesh": {"In": 0.44, "O": 0.1, "P": 0.43, "S": 0.03}}, "isotopes": {"¹⁷O": {"I": "5/2", "γ/2π_MHz/T": -5.774, "Q_barn": -0.0256, "natural_abundance_percent": 0.038, "tests_on_radicals": {"with s-like spin": {"all_electron_a_in_HSE06_MHz": -275, "VASP's_error_percent": {"HSE06": 3, "r²SCAN": 15, "PBEsol": 6}}, "with pure p spin": {"all_electron_a_in_HSE06_MHz": -58.8, "VASP's_error_percent": {"HSE06": 5, "r²SCAN": 69, "PBEsol": 19}}, "VASP's_error_in_b_in_HSE06_percent": 2}}, "³³S": {"I": "3/2", "γ/2π_MHz/T": 3.272, "Q_barn": -0.0678, "natural_abundance_percent": 0.76, "tests_on_radicals": {"with s-like spin": {"all_electron_a_in_HSE06_MHz": 230, "VASP's_error_percent": {"HSE06": 1, "r²SCAN": -3, "PBEsol": 3}}, "with pure p spin": {"all_electron_a_in_HSE06_MHz": 34.3, "VASP's_error_percent": {"HSE06": -1, "r²SCAN": -18, "PBEsol": 18}}, "VASP's_error_in_b_in_HSE06_percent": 0}}, "¹¹⁵In": {"I": "9/2", "γ/2π_MHz/T": 9.386, "Q_barn": 0.77, "natural_abundance_percent": 95.71, "tests_on_radicals": {"with s-like spin": {"all_electron_a_in_HSE06_MHz": 3007, "VASP's_error_percent": {"HSE06": -1, "r²SCAN": 1, "PBEsol": 4}}, "with pure p spin": {"all_electron_a_in_HSE06_MHz": -489, "VASP's_error_percent": {"HSE06": 8, "r²SCAN": 53, "PBEsol": 2}}, "VASP's_error_in_b_in_HSE06_percent": 2}}, "³¹P": {"I": "1/2", "γ/2π_MHz/T": 17.251, "natural_abundance_percent": 100.0, "tests_on_radicals": {"with s-like spin": {"all_electron_a_in_HSE06_MHz": 1159, "VASP's_error_percent": {"HSE06": 2, "r²SCAN": -4, "PBEsol": 3}}, "with pure p spin": {"all_electron_a_in_HSE06_MHz": 131, "VASP's_error_percent": {"HSE06": 14, "r²SCAN": -21, "PBEsol": 31}}, "VASP's_error_in_b_in_HSE06_percent": -1}}}, "about_the_shells": "No symmetry was imposed on the runs. The approximate point group has those of the crystal's operations that keep the nearby atoms within 0.07 Å (0.2 Å in a flexible network, if its bonds match), and the main spins and their couplings within 15%, in HSE06 or on a mesh if one was run. Spins and tensors are averaged over it, since the supercell and its k-point often have less symmetry than the defect. Where they split like nuclei by more than that, the group found is too low. A shell is the nuclei of one element that lie about as far from the defect's middle and whose principal values match within about 5% of the largest, by symmetry or by chance. Its values are their mean, and its place, neighbours and axis are those of one of them. Only the defect's own atoms, those with the most spin and the most strongly coupled are given, and none that lies nearly as close to the defect's image in the next cell. The values are for one frozen structure, whose spin can be gathered on fewer atoms than ESR finds. A real centre that hops or tunnels between like distortions shows their average, and one on another of the host's sites may differ.", "approximate_point_group": "Cs", "shells": [{"nucleus": "¹⁷O", "count": 1, "role": "the defect's own", "place_Å": "1.49 -1.49 -0.01", "from_the_nearest_atom_with_the_most_spin_Å": 2.31, "neighbours": "4 In at 2.30 to 2.31 Å", "spin_on_each_atom": {"HSE06": 0.101, "DD-PBE0": 0.099, "r²SCAN": 0.097, "PBEsol": 0.098, "PBEsol on the mesh": 0.099}, "spin_in_its_sphere_in_HSE06": {"s": 0.035, "p": -0.019}, "isotropic_a_MHz": {"HSE06": -337, "DD-PBE0": -308, "r²SCAN": -306, "PBEsol": -278, "PBEsol on the mesh": -281}, "core's_part_of_a_in_HSE06_MHz": -11.0, "axial_b_MHz": {"HSE06": -1.34, "DD-PBE0": -1.4, "r²SCAN": -1.44, "PBEsol": -1.33, "PBEsol on the mesh": -1.23}, "principal_values_in_HSE06_MHz": [-340, -336, -336], "axis_of_b_in_HSE06": "0.69 -0.69 -0.21", "quadrupole_coupling_eQVzz/h_MHz": {"HSE06": -0.18, "DD-PBE0": -0.2, "r²SCAN": -0.2, "PBEsol": -0.23, "PBEsol on the mesh": -0.12}, "η_in_HSE06": 0.47}, {"nucleus": "³³S", "count": 1, "role": "the defect's own", "place_Å": "-1.49 1.49 0.01", "from_the_nearest_atom_with_the_most_spin_Å": 2.72, "neighbours": "4 In at 2.63 to 2.72 Å", "spin_on_each_atom": {"HSE06": 0.029, "DD-PBE0": 0.028, "r²SCAN": 0.029, "PBEsol": 0.026, "PBEsol on the mesh": 0.025}, "spin_in_its_sphere_in_HSE06": {"s": 0.004, "p": 0.012, "d": 0.001}, "isotropic_a_MHz": {"HSE06": 18.6, "DD-PBE0": 15.7, "r²SCAN": 17.8, "PBEsol": 12.3, "PBEsol on the mesh": 14.8}, "axial_b_MHz": {"HSE06": 1.98, "DD-PBE0": 2.01, "r²SCAN": 1.99, "PBEsol": 1.93, "PBEsol on the mesh": 1.65}, "principal_values_in_HSE06_MHz": [22.5, 16.7, 16.5], "axis_of_b_in_HSE06": "-0.65 0.65 -0.38", "quadrupole_coupling_eQVzz/h_MHz": {"HSE06": 2.59, "DD-PBE0": 2.57, "r²SCAN": 2.49, "PBEsol": 2.51, "PBEsol on the mesh": 2.66}, "η_in_HSE06": 0.76}, {"nucleus": "¹¹⁵In", "count": 1, "role": "the one with the most spin in HSE06", "place_Å": "0.18 -0.18 1.36", "neighbours": "1 O at 2.31 Å, 2 P at 2.58 Å and 1 S at 2.72 Å", "spin_on_each_atom": {"HSE06": 0.157, "DD-PBE0": 0.141, "r²SCAN": 0.144, "PBEsol": 0.125, "PBEsol on the mesh": 0.125}, "spin_in_its_sphere_in_HSE06": {"s": 0.08, "p": 0.051}, "isotropic_a_MHz": {"HSE06": 2183, "DD-PBE0": 1988, "r²SCAN": 2190, "PBEsol": 1715, "PBEsol on the mesh": 1664}, "axial_b_MHz": {"HSE06": 29.2, "DD-PBE0": 26.7, "r²SCAN": 26.9, "PBEsol": 23.8, "PBEsol on the mesh": 25.0}, "principal_values_in_HSE06_MHz": [2241, 2155, 2152], "axis_of_b_in_HSE06": "-0.38 0.38 0.84"}, {"nucleus": "¹¹⁵In", "count": 2, "place_Å": "2.80 -0.11 -1.32", "from_the_nearest_atom_with_the_most_spin_Å": 3.74, "neighbours": "1 O at 2.30 Å and 3 P at 2.57 to 2.59 Å", "spin_on_each_atom": {"HSE06": 0.075, "DD-PBE0": 0.07, "r²SCAN": 0.069, "PBEsol": 0.066, "PBEsol on the mesh": 0.065}, "spin_in_its_sphere_in_HSE06": {"s": 0.023, "p": 0.042, "d": -0.001}, "isotropic_a_MHz": {"HSE06": 582, "DD-PBE0": 565, "r²SCAN": 628, "PBEsol": 524, "PBEsol on the mesh": 491}, "axial_b_MHz": {"HSE06": 23.5, "DD-PBE0": 22.2, "r²SCAN": 22.0, "PBEsol": 20.6, "PBEsol on the mesh": 20.6}, "principal_values_in_HSE06_MHz": [629, 559, 558], "axis_of_b_in_HSE06": "-0.56 -0.57 0.60"}, {"nucleus": "¹¹⁵In", "count": 1, "place_Å": "2.81 -2.81 1.35", "from_the_nearest_atom_with_the_most_spin_Å": 3.73, "neighbours": "1 O at 2.31 Å and 3 P at 2.56 to 2.58 Å", "spin_on_each_atom": {"HSE06": 0.06, "DD-PBE0": 0.056, "r²SCAN": 0.055, "PBEsol": 0.052, "PBEsol on the mesh": 0.058}, "spin_in_its_sphere_in_HSE06": {"s": 0.017, "p": 0.04, "d": -0.001}, "isotropic_a_MHz": {"HSE06": 405, "DD-PBE0": 385, "r²SCAN": 437, "PBEsol": 338, "PBEsol on the mesh": 432}, "axial_b_MHz": {"HSE06": 22.8, "DD-PBE0": 21.4, "r²SCAN": 21.3, "PBEsol": 19.7, "PBEsol on the mesh": 21.1}, "principal_values_in_HSE06_MHz": [451, 382, 382], "axis_of_b_in_HSE06": "0.57 -0.57 0.59"}, {"nucleus": "³¹P", "count": 2, "place_Å": "-1.48 -1.42 2.90", "from_the_nearest_atom_with_the_most_spin_Å": 2.58, "neighbours": "4 In at 2.55 to 2.58 Å", "spin_on_each_atom": {"HSE06": 0.048, "DD-PBE0": 0.047, "r²SCAN": 0.05, "PBEsol": 0.044, "PBEsol on the mesh": 0.045}, "spin_in_its_sphere_in_HSE06": {"s": 0.006, "p": 0.022, "d": 0.001}, "isotropic_a_MHz": {"HSE06": 117, "DD-PBE0": 105, "r²SCAN": 118, "PBEsol": 91.6, "PBEsol on the mesh": 80.4}, "axial_b_MHz": {"HSE06": 14.2, "DD-PBE0": 13.9, "r²SCAN": 14.1, "PBEsol": 12.6, "PBEsol on the mesh": 13.6}, "principal_values_in_HSE06_MHz": [145, 104, 102], "axis_of_b_in_HSE06": "-0.58 -0.47 0.66"}, {"nucleus": "¹¹⁵In", "count": 2, "place_Å": "-2.96 0.04 4.42", "from_the_nearest_atom_with_the_most_spin_Å": 4.39, "neighbours": "4 P at 2.55 to 2.58 Å", "spin_on_each_atom": {"HSE06": 0.012, "DD-PBE0": 0.012, "r²SCAN": 0.012, "PBEsol": 0.012, "PBEsol on the mesh": 0.01}, "spin_in_its_sphere_in_HSE06": {"s": 0.004, "p": 0.006, "d": 0.002}, "isotropic_a_MHz": {"HSE06": 105, "DD-PBE0": 103, "r²SCAN": 107, "PBEsol": 99.6, "PBEsol on the mesh": 76.1}, "axial_b_MHz": {"HSE06": 4.5, "DD-PBE0": 4.27, "r²SCAN": 4.44, "PBEsol": 3.94, "PBEsol on the mesh": 3.64}, "principal_values_in_HSE06_MHz": [114, 101, 99.3], "axis_of_b_in_HSE06": "-0.45 0.83 0.33"}, {"nucleus": "¹¹⁵In", "count": 2, "place_Å": "5.83 2.96 -1.46", "from_the_nearest_atom_with_the_most_spin_Å": 7.05, "neighbours": "4 P at 2.55 to 2.58 Å", "spin_on_each_atom": {"HSE06": 0.007, "DD-PBE0": 0.007, "r²SCAN": 0.007, "PBEsol": 0.007, "PBEsol on the mesh": 0.006}, "spin_in_its_sphere_in_HSE06": {"s": 0.003, "p": 0.004, "d": 0.001}, "isotropic_a_MHz": {"PBEsol": 71.4, "PBEsol on the mesh": 51.5}, "axial_b_MHz": {"HSE06": 2.65, "DD-PBE0": 2.59, "r²SCAN": 2.7, "PBEsol": 2.47, "PBEsol on the mesh": 2.28}, "principal_values_in_HSE06_MHz": [73.5, 66.0, 65.2], "axis_of_b_in_HSE06": "-0.33 -0.46 0.82"}], "agreement_between_methods": {"about": "Each is against HSE06. The overlap is 1 − Σ|s − s′|/Σ(|s| + |s′|) over all atoms, and is 1 where their spins are the same. The counts and the mean are over the shells above that have a principal value of 5 MHz or more in HSE06, and the mean is of the changes' sizes, in the principal value whose axis lies nearest to that of HSE06's largest.", "DD-PBE0": {"overlap_of_the_atoms'_spins": 0.96, "shells_with_the_same_sign_of_a": "8 of 8", "same_strongest_shell": true, "mean_change_in_the_largest_principal_value_percent": 6}, "r²SCAN": {"overlap_of_the_atoms'_spins": 0.96, "shells_with_the_same_sign_of_a": "8 of 8", "same_strongest_shell": true, "mean_change_in_the_largest_principal_value_percent": 4}, "PBEsol": {"overlap_of_the_atoms'_spins": 0.92, "shells_with_the_same_sign_of_a": "8 of 8", "same_strongest_shell": true, "mean_change_in_the_largest_principal_value_percent": 15}}, "host_crystal": {"space_group": "F-43m", "primitive_cell_Å": ["2.9534 -2.9534 0.0000", "-2.9534 0.0000 -2.9533", "2.9534 2.9534 0.0000"], "supercell_matrix": [[-3, -6, -3], [-3, 0, 3], [-3, 0, -3]], "nearest_image_Å": 17.7}, "run_times": ["a rough start in PBEsol or PBEsol+U, an HSE06 relaxation, and the couplings in HSE06 and then in the three other methods, and in PBEsol on a mesh, in VASP (216 atoms): 11,479 s on 32 vCPUs (Intel Xeon)."]}